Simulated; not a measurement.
{"formula": "Sm2SeCl4", "space_group": "C2/c", "property": "band gap", "method": {"name": "HSE06, without phonons or spin–orbit coupling", "program": "our DFT code", "known_error": "In our tests on crystals other than halides to which it gave 4 to 6 eV, HSE06 missed 14 measured band gaps by 0.4 eV on average, nearly always too narrow, and 28 edges of absorption by as much, either way."}, "notes": ["Real 4f levels can lie within the gap, and absorb light below it.", "Coordinates of k are in the reciprocal axes of the conventional cell.", "The remaining notes are on the crystal's structure and ground state.", "Sm is calculated as trivalent, with its 4f electrons held in the core, so their moment and levels are left out. Its PAW file is pslibrary's, regenerated with an added f projector that was set by agreement with VASP.", "Sm's empty 4f level may really lie below the conduction band, and narrow the gap."], "values": {"band_gap_eV": 4.11, "gap_type": "indirect, but nearly direct", "valence_top_at": "Γ", "conduction_bottom_at": "zone-boundary point k = (0.5, 0.5, 0)", "least_direct_gap_eV": 4.13, "least_direct_gap_at": "zone-boundary point k = (0.5, 0.5, 0)"}, "structure": {"cell": {"a": 15.435, "b": 6.418, "c": 7.115, "beta": 97.36}, "sites": [["Sm", "8f", 0.1117, 0.2119, 0.0826], ["Se", "4e", 0, 0.9238, 0.25], ["Cl", "8f", 0.0894, 0.3994, 0.4206], ["Cl", "8f", 0.2218, 0.0753, 0.8242]], "relaxed_in": "r²SCAN+rVV10", "starting_structure": "a calculated one from the Open Quantum Materials Database"}, "ground_state": {"method": "r²SCAN+rVV10", "program": "our DFT code", "energy_above_hull_meV_per_atom": 20, "band_gap_eV": 3.5, "magnetic_order_without_4f_moments": "none"}, "run_times": {"this_property": ["Our DFT code, HSE06 single point with band energies (14 atoms, 18 k-points, bands at 8 k-points): 1.8 min on 16 vCPUs (AMD EPYC)."]}}